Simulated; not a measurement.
{"formula": "Ba2ZnOsO6", "space_group": "Fm-3m", "property": "vacancy", "of": {"defect": "Ba vacancy", "charge": 0}, "method": {"name": "r²SCAN supercell, relaxed in a fixed cell", "program": "dft", "known_error": "In 25 pure metals the vacancy's energy was 0.3 eV from the measured one on average and up to 1.1 eV off; no alloy or metallic compound was checked, and of magnetic compounds only two oxides, whose O vacancies were 0.3 and 0.9 eV too high."}, "notes": ["It is in a ferromagnetic supercell of 60 atoms that repeats every 9.9 Å.", "In the compound the chemical potential of Ba is at most its element's, and wherever it is lower, the vacancy costs less by as much.", "The values leave out spin–orbit coupling.", "The remaining notes are on the crystal's structure and ground state.", "Without a U, r²SCAN can turn an insulating oxide or halide with moments into a metal.", "The magnetic orders were compared without spin–orbit coupling, which is strong on Os, and can change which is lowest.", "r²SCAN can give a metal moments that are too large, or that the real one lacks, and can choose the wrong order."], "caution": "The crystal's structure or ground state is in some doubt; see the notes after the results.", "values": {"formation_energy_with_its_atom_put_in_its_element_eV": 7.11, "the_same_with_no_atom_moved_eV": 7.84, "element_as": "bcc Ba (space group Im-3m)", "change_of_net_moment_muB": -2.0}, "structure": {"cell": {"a": 8.092}, "sites": [["Ba", "8c", 0.25, 0.25, 0.25], ["Zn", "4a", 0, 0, 0], ["Os", "4b", 0.5, 0.5, 0.5], ["O", "24e", 0.2613, 0, 0]], "relaxed_in": "r²SCAN", "starting_structure": "a calculated one from the Open Quantum Materials Database"}, "ground_state": {"method": "r²SCAN", "program": "dft", "energy_above_hull_meV_per_atom": 0, "magnetic_order": "ferromagnetic"}, "notes_on_the_results": {"notes": ["Relaxing moves the nearest atoms: 12 O by 0.06 Å outwards.", "A learned potential (PET-OMat) gave DFT its first guess, and found no other low minimum by pushing the atoms around this vacancy.", "The remaining notes are on the crystal's structure and ground state.", "The Os ions lie on a symmetry axis and, by a rough count from the net moment, may have their d level partly filled. Uniform strains that split it led to no clearly lower state, but no run started from a Jahn–Teller distortion that alternates from ion to ion. So r²SCAN could have missed a gap that needs such a distortion, or an order of the orbitals or charges."]}, "run_times": {"this_property": ["The learned potential PET-OMat, relaxations of a supercell with a vacancy (59 atoms, 1 defect position): 47 s on 16 vCPUs (AMD EPYC).", "r²SCAN relaxation in a fixed cell, 2 runs (3×3×3 k-mesh, spin-polarised): 84 s (59 atoms, 4 steps) and 2.4 min (60 atoms, 5 steps) on 16 vCPUs (Intel Xeon).", "r²SCAN single point, 2 runs (10 atoms, spin-polarised): 23 s (162 k-points) and 2.7 min (1,152 k-points) on 4 vCPUs (Intel Xeon 6975P-C).", "r²SCAN single point, 2 runs (59 atoms, spin-polarised): 93 s (3×3×3 k-mesh) and 9.7 min (192 k-points) on 16 vCPUs (Intel Xeon).", "Together these used 4.4 vCPU-hours.", "Its runs, timed or not, include those on the perfect crystal, but not any shared ones behind its element's energy."]}}